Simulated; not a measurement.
{"formula": "Ta2Nb5Fe", "space_group": "Pbam", "property": "altermagnetism and spin splitting", "method": {"name": "r²SCAN", "program": "The DFT code and BoltzTraP2 26.3.1", "known_error": "Its classing of a given order agreed with a second analysis for all 137 antiferromagnets in our tests, and r²SCAN overstated the largest splitting by 40% in the one metal that we set against photoemission (Yang et al., arXiv:2405.12575)."}, "notes": ["The remaining notes are on the crystal's structure and ground state.", "r²SCAN puts the magnetic metals Cr, Fe and Co too low in energy beside many of their compounds, so one that has been made can seem unstable, most of all where that element is among its competing phases.", "r²SCAN can give a metal moments that are too large, or that the real one lacks, and can choose the wrong order."], "values": {"is_altermagnet": true, "largest_spin_moment_within_a_sphere_μB": 2.02, "wave_type": "d", "mean_splitting_in_the_top_1_eV_of_filled_states_eV": 0.023, "mean_splitting_in_the_bottom_1_eV_of_empty_states_eV": 0.028, "largest_splitting_in_those_filled_states_eV": 0.238, "largest_spin_polarisation_of_a_current_percent": null, "is_clearly_below_other_sorts_of_order": false, "best_other_order_less_best_altermagnet_meV_per_magnetic_atom": 3.3}, "structure": {"cell": {"a": 6.475, "b": 12.984, "c": 3.268}, "sites": [["Ta", "4g", 0.233, 0.38, 0], ["Nb", "2b", 0, 0, 0.5], ["Nb", "4g", 0.2457, 0.1232, 0], ["Nb", "4h", 0.0139, 0.749, 0.5], ["Fe", "2d", 0, 0.5, 0.5]], "relaxed_in": "r²SCAN", "starting_structure": "a calculated one from the Alexandria database"}, "ground_state": {"method": "r²SCAN", "program": "dft", "energy_above_hull_meV_per_atom": 54, "magnetic_order": "antiferromagnetic"}, "notes_on_the_results": {"notes": ["In the calculated order, spins are parallel out to 6.54 Å, and opposed in half of the Fe–Fe pairs at 7.25 Å and in all at 7.96 Å. The real crystal's pattern can be another.", "It is an altermagnet, of d-wave type. No translation or inversion takes one spin's atoms to the other's, but a twofold screw rotation does. So the two spins' bands are split, with a sign that changes across two surfaces through Γ. Of the orders that were searched, the best that isn't an altermagnet lies 4 meV per Fe higher. That compares the best order of each sort on the structure and k-points of the search's rougher runs, and so leaves out what each gains by relaxing. The two oppose about the same shares of the near pairs of spins, so a list of orders by those shares may show them as one. An order that alternates from cell to cell is no altermagnet. For each of the 7 distinct ways to double the cell, the one that is most like this order was also run, with no atom moved from this order's own relaxed structure. The lowest of those, which alternates across the (010) planes, lies within 4 meV per Fe of it, which is too close to rank. The energy that is given for the best other order counts the lowest of the doubled cells too.", "The splittings leave out spin–orbit coupling, and are between each band and the same band of the other spin at its k-point. A mean splitting is over a mesh of 251 k-points that is skewed to keep off the planes where symmetry allows no splitting. The largest splitting found in the top 1 eV of the filled states is 0.24 eV, between −0.53 and −0.29 eV from the Fermi level, at a point near k = (0.21, 0.13, 0.04). Bands are paired in order of energy, which understates a splitting where they cross. By BoltzTraP2, at 300 K and with one relaxation time for both spins, a current is polarised by 0% at most, which is less than the k-mesh resolves. Here k is in the reciprocal axes of the conventional cell."]}, "run_times": {"this_property": ["r²SCAN single point with band energies (16 atoms, 324 k-points, bands at 125 k-points, spin-polarised): 77 s on 16 vCPUs (Intel Xeon).", "BoltzTraP2, band interpolation and Boltzmann transport for one spin (16 atoms, 19 bands, 218 irreducible k-points): 3 s on 16 vCPUs (AMD EPYC).", "r²SCAN single point, 8 runs (spin-polarised): from 55 s (16 atoms, 160 k-points) to 2.5 min (32 atoms, 80 k-points) on 16 vCPUs, summing to 14 min.", "Together these used 4.0 vCPU-hours."]}}